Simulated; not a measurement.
{"formula": "LaScTe3", "space_group": "Pnma", "property": "lattice thermal conductivity", "of": {"temperature_K": 600}, "method": {"name": "the phonons' Boltzmann equation with three-phonon, four-phonon and isotope scattering, and wave-like tunnelling between branches, on forces from r²SCAN+rVV10", "program": "The DFT code, phono3py 4.13 and FourPhonon 1.3, with our own scripts for the force constants", "known_error": "In our test of r²SCAN near 300 K on 7 crystals with such strongly damped phonons, it was typically a factor of 1.4 from the measured value, and mostly too low."}, "notes": ["La and Sc are ordered here on sites with like surroundings, over which a real sample may mix them at random. The conductivity is the ordered model's. Scattering by disorder is left out, so the disordered alloy's may be several times lower, above all where it mixes unlike masses.", "The conductivity is a mean over directions, for the perfect lattice as it is at 0 K, whether or not that survives to this temperature.", "The force constants were fitted to the forces in 70 randomly displaced supercells, with Born charges found by perturbation theory with r²SCAN.", "The strongest bonds set the cubic forces' share, which says little of a loosely held atom.", "The carriers' medians are weighted by the heat that each mode carries, and that of the free path needn't be the product of the other two. These medians follow whichever modes still carry the heat, so more scattering can raise them.", "Branches are counted from the lowest at each wavevector.", "The phonons' mesh has 315 wavevectors, and a listed mode's share of the heat is that of all its equivalent wavevectors together. The modes nearest Γ also stand for the longer waves that the mesh misses, so their shares, and those of the lowest frequencies, depend on the mesh. The four-phonon rates are sampled at random, so the lifetime and share of a mode that is scattered mostly that way can be far off.", "Tunnelling between branches is in the conductivity, and is left out of the shares of the heat and of the medians.", "An element's sites are numbered in the order in which the structure lists them.", "Wavevectors q are in the reciprocal axes of the conventional cell.", "The values leave out spin–orbit coupling.", "The remaining notes are on the crystal's structure and ground state.", "Without spin–orbit coupling, a narrow gap in r²SCAN+rVV10 of a compound of Sb, Te, Hg or Tl can be too wide as well as too narrow.", "With spin–orbit coupling a gap in r²SCAN+rVV10 is usually too narrow, so it needn't be nearer the real one than the gap without."], "caution": "Some of these results are doubtful; see the notes after them.", "structure": {"cell": {"a": 8.122, "b": 10.736, "c": 7.233}, "sites": [["La", "4c", 0.1159, 0.25, 0.4497], ["Sc", "4a", 0, 0, 0], ["Te", "4c", 0.4699, 0.25, 0.6372], ["Te", "8d", 0.1805, 0.5607, 0.6647]], "relaxed_in": "r²SCAN+rVV10", "starting_structure": "a guess, made by putting other elements into another crystal's structure, and relaxing or resizing it with learned potentials"}, "values": {"conductivity_W_per_m_K": 0.67, "conductivity_by_axis_W_per_m_K": {"a": 0.83, "b": 0.63, "c": 0.54}, "isotopically_pure_conductivity_W_per_m_K": 0.67, "conductivity_in_100_nm_grains_W_per_m_K": 0.61, "conductivity_by_axis_within_one_100_nm_grain_W_per_m_K": {"a": 0.74, "b": 0.59, "c": 0.49}, "frequency_below_which_heat_is_carried_in_100_nm_grains_cm-1": {"50%": 38, "90%": 129}, "percent_of_heat_by_the_lowest_three_branches_in_100_nm_grains": 44, "lattice_thermal_diffusivity_mm2_per_s": 0.52, "isochoric_heat_capacity_MJ_per_m3_K": 1.3, "heat_carriers": {"median_free_path_nm": 5.6, "median_speed_km_per_s": 1.5, "median_lifetime_ps": 3.5, "percent_of_heat_capacity_that_carries_half_the_heat": 1.2}, "frequency_below_which_heat_is_carried_cm-1": {"50%": 33, "90%": 121}, "percent_of_heat_by_frequency_cm-1": {"0 to 20": 24, "20 to 40": 34, "40 to 60": 9, "60 to 80": 9, "80 to 100": 8, "100 to 120": 5, "120 to 140": 4, "140 to 160": 1, "160 to 180": 0, "over 180": 5}, "percent_of_heat_by_branch": {"1": 18, "2": 17, "3": 16, "4": 6, "5": 2, "6": 1, "7 to 60": 40}, "modes_that_carry_the_most_heat": [{"branch": 3, "at": "q = (1/7, 0, 0)", "equivalent_wavevectors": 2, "frequency_cm-1": 24, "speed_km_per_s": 4.0, "lifetime_ps": 17, "percent_of_heat": 4.7}, {"branch": 3, "at": "q = (0, 0, 1/9)", "equivalent_wavevectors": 2, "frequency_cm-1": 17, "speed_km_per_s": 3.1, "lifetime_ps": 23, "percent_of_heat": 3.2}, {"branch": 1, "at": "q = (1/7, 0, 1/9)", "equivalent_wavevectors": 4, "frequency_cm-1": 14, "speed_km_per_s": 1.8, "lifetime_ps": 34, "percent_of_heat": 3.2}, {"branch": 2, "at": "q = (1/7, 0, 0)", "equivalent_wavevectors": 2, "frequency_cm-1": 14, "speed_km_per_s": 2.3, "lifetime_ps": 25, "percent_of_heat": 2.4}, {"branch": 4, "at": "q = (1/7, 1/5, 0)", "equivalent_wavevectors": 4, "frequency_cm-1": 33, "speed_km_per_s": 3.6, "lifetime_ps": 5.9, "percent_of_heat": 2.3}, {"branch": 3, "at": "q = (0, 1/5, 1/9)", "equivalent_wavevectors": 4, "frequency_cm-1": 27, "speed_km_per_s": 3.1, "lifetime_ps": 7.2, "percent_of_heat": 2.1}, {"branch": 4, "at": "q = (1/7, 1/5, 1/9)", "equivalent_wavevectors": 8, "frequency_cm-1": 36, "speed_km_per_s": 3.0, "lifetime_ps": 3.9, "percent_of_heat": 1.9}, {"branch": 1, "at": "q = (1/7, 1/5, 1/9)", "equivalent_wavevectors": 8, "frequency_cm-1": 18, "speed_km_per_s": 1.7, "lifetime_ps": 12, "percent_of_heat": 1.9}], "heat_capacity_weighted_anharmonic_linewidth_percent_of_frequency": 4.7, "cubic_forces_at_classical_thermal_displacements_percent_of_harmonic": 27, "four_phonon_percent_of_heat_carrying_phonons_scattering": 22, "tunnelling_percent_of_conductivity": 33}, "ground_state": {"method": "r²SCAN+rVV10", "program": "dft", "energy_above_hull_meV_per_atom": 2, "magnetic_order": "none"}, "notes_on_the_results": {"notes": ["The conductivity would be 22% higher without four-phonon scattering, and unchanged in the relaxation-time approximation.", "Our own correction for the longest sound waves, which phono3py's mesh samples poorly, gives 9% of the conductivity.", "The grains' walls are taken to scatter every phonon. The conductivity in grains includes 0.22 W/(m K) of tunnelling, which was calculated again with the walls' scattering added to the modes' widths. The values by axis within one grain include tunnelling.", "Tunnelling isn't calculated again for the mean values without four-phonon scattering and with one isotope of each element, but is held at 0.22 W/(m K).", "By the fitted force constants, the lowest optical mode at Γ is 29 cm⁻¹, with 66% of its kinetic energy on Te (58% on Te2) and 26% on La; and the lowest mode of the waves that double the cell, at q = (0, 1/2, 1/2), is 23 cm⁻¹, with 58% of its kinetic energy on Te (36% on Te1 and 22% on Te2) and 39% on La. Under 40 cm⁻¹ the fit can be off by tens of cm⁻¹, and can hide a weak instability. A mode can be low because its atoms are heavy, so these shares needn't show which atom is held most loosely.", "At 600 K its phonons are strongly damped. Heat then also shifts their frequencies, which is left out, and can change the value by a third or more.", "A separate calculation of its harmonic spectrum, by frozen waves, found no imaginary mode at its own wavevectors.", "The remaining notes are on the crystal's structure and ground state.", "Learned potentials relaxed some other structures of this formula and put them higher, and DFT didn't calculate them, so one may still be lower.", "The ground state's band edges weren't searched for again with spin–orbit coupling, so its gap with that may be too wide."]}, "run_times": {"this_property": ["Drawing of randomly displaced supercells: 1 s on 4 vCPUs (AMD EPYC).", "r²SCAN+rVV10 single point, 74 runs: from 15 s (60 atoms, 4 k-points) to 2.0 min (60 atoms, 18 k-points) on 16 vCPUs, summing to 43 min.", "r²SCAN DFPT permittivity and Born charges with their ground state (20 atoms, 36 k-points, further k-points of its own for the field's response): 3.5 min on 16 vCPUs (AMD EPYC).", "phono3py and FourPhonon, phonon Boltzmann transport with three-phonon scattering and randomly sampled four-phonon processes, after a fit of force constants to given forces (20 atoms, 315 three-phonon q-points): 5.3 min on 16 vCPUs (AMD EPYC).", "Together these used 14 vCPU-hours."]}}